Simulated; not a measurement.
{"defect": "a vacancy of O", "passivant": "2 La in place of 2 Hf beside it", "place": "1.1 Å into the amorphous HfO₂ from interface 1, monolayer WS₂ under amorphous HfO₂", "stack": "amorphous HfO₂ on monolayer WS₂", "series": ["the passivants of one O vacancy (at O160, a vacancy of O) in a stack of amorphous HfO₂ on monolayer WS₂, by the passivant", "2 La in place of 2 Hf beside it, at the vacancy that O160 leaves in a stack of amorphous HfO₂ on monolayer MoS₂, and in stacks of the same bonding, by the sheet's metal"], "model": "The clean cell has 198 atoms and is 12.7 × 11.0 Å in the plane. It repeats 6 Å of monolayer WS₂ and 13 Å of amorphous HfO₂, with no vacuum. The periodic stack alternates unstrained monolayer WS₂ with amorphous HfO₂, whose outermost O atoms are 11 Å apart, across van der Waals gaps. One S atom has a weak bond of 2.9 Å to an exposed Hf. The oxide's faces have 2.9 hydroxyl groups per nm². The oxide was melted and quenched alone, between flat walls, on the learned potential NEP89, and then annealed on the learned potential PET-MAD, while a restraint kept the film from polarising along the normal. This one was chosen from 8 that r²SCAN+rVV10 relaxed, by their energies, gaps, built-in fields and odd coordinations. It was made with Mo, of which W then replaced all. r²SCAN+rVV10 aged it by keeping whichever of 294 local disturbances lowered it without ordering the glass further, and relaxed its atoms and its period. It is one model of many possible local structures.", "method": "Plane-wave PAW DFT in our DFT code, with waves that fade out about a cutoff of 510 eV and end at 561, the one k-point (¼, ¼, ¼) and 0.01 eV of Gaussian smearing. The meta-GGA r²SCAN and the screened hybrid HSE06 each relaxed all the atoms, at a fixed lattice. In this stack r²SCAN has rVV10 and HSE06 has D3(BJ), and the others have no dispersion. In the model that corrects for periodic images, the sheet has its bulk crystal's permittivities over one layer's spacing, and a further 0.6 Å of vacuum, with smoothed edges, parts it from the insulator on each side. That width was fitted to the far atoms' potentials in 58 charged states of such stacks with glasses, and in five with h-BN. The learned potential PET-MAD, which knows no charge, relaxed 34 starts of the bare defect and 58 with the passivant, and proposed their forms. Rough neutral single points, and then the relaxed states' orbitals, suggested which charges could be stable with the Fermi level between about -1.3 and 3.7 eV on HSE06's scale below. No charge past ±4 was tried, nor past ±2 in a cell that differs from the clean one only by an O atom or an added H. r²SCAN relaxed the likeliest forms, and any that were built by rule, with the charge +2, +1 or 0 when bare and +4, +2, +1 or 0 with the passivant. In each charge that the bare defect or the passivated one held, it also relaxed any new form among the lowest two that another learned potential found from those forms and 32 or more distortions. For the bare and the passivated defect that search had two rounds, whose starts and forms are counted together, repeats included. The second had more and other distortions, and handed up to twice as many forms to r²SCAN. HSE06 relaxed the lowest of them, and further starts. Each charge's lowest state was then solved again with a free spin and a search for lower electronic states. A charge counts only if it stays at the defect, and its periodic images are removed by this study's own solution of Komsa and Pasquarello's model for layered dielectrics. The single points are only of the charges that HSE06 holds. So small a cell can't show a shallow level. A layer's band edges are calculated apart, in the same functional on a k-mesh, and lined up by the potential at its inner atoms. They are the bulk material's, and lack a thin layer's confinement, though a monolayer's are those of the lone sheet. A crystal's have r²SCAN's shift from spin–orbit coupling, which nothing else has, and a glass's lie in the tails of its bands. No energy has vibrations or temperature.", "known_errors": "Against 10 measured activation energies of H₂'s reaction with dangling bonds and of the H's loss, with zero-point terms, HSE06 was 0.35 eV off on average (16% of their size). That missed our marks, but beat predicting no change between like cases. The others' mean misses were: HISS 0.36 eV (17%), r²SCAN 0.39 eV (18%). At the Si and Ge of a channel, its barriers counted from H₂ in the gas were on average 0.33 eV too low (21%), and its energies to free an H atom 0.48 eV too high (18%). Some of the measured barriers count from H₂ dissolved in the oxide, which could move that first error by 0.1 eV (6%) either way. Those are all in Si, SiGe, SiC or SiO₂, and no other material's, passivant's or step's energy was checked. r²SCAN's anharmonic X–H stretches were on average 2.6% from 12 measured ones, some of them on free surfaces. That failed our check, as it did no better between like cases than predicting no change. Against 10 measured levels of dangling bonds at Si and SiC under SiO₂, HSE06 was 0.58 eV off on average (28% of the gap). That failed our check, as it did no better between like cases than predicting no change. On Si its +1/0 levels were on average 0.31 eV too low (28%), and its 0/−1 levels 0.13 eV too high (12%). On SiC those of a C adatom over a second-layer C, which may not be the measured centre, were 2.01 eV too high (62%). Against 46 measured levels of main-group defects in bulk crystals, placed in the middle of such stacks' channels, HSE06 gave a value for 43, and was 0.13 eV off on average (7% of the gap). That missed our marks, but beat predicting no change between like cases. Against 24 measured levels of transition metals placed likewise, HSE06 was 0.18 eV off on average (13% of the gap). That passed our check. Against 9 measured levels in insulators, which are less surely assigned, HSE06 gave a value for 7, and was 0.54 eV off on average (8% of the insulator's calculated gap), mostly too low. That missed our marks, but beat predicting no change between like cases. Against 36 measured valence offsets at insulators, HSE06 was 0.73 eV off on average (36% of their size), mostly too low. That missed our marks, but beat predicting no change between like cases. HSE06's isotropic hyperfine couplings were a median of 22% from 9 measured ones. That missed our marks, but beat predicting no change between like cases. A 4×4 k-mesh moved r²SCAN's formation energies of seven defects by up to 0.03 eV (about 1%) in a stack on Si that is 12 Å wide, and a Si vacancy's by 0.18 eV (about 5%) in one of 11 Å. The search for forms had one round unless the method says two, and it can miss a lower one, above all in a glass. After one round, a harder search put some charge over 0.1 eV lower in r²SCAN in 18 of 70 random defects, by 0.55 eV on average (19% of those formation energies) and up to 1.3. After two, a third round did so in 8 of 50 others, by 0.47 eV on average (23% of those formation energies) and up to 1.0. A state with fewer than two unpaired electrons had our DFT code's light search for lower electronic states, and its standard one lowered none of 180 such states. In 139 defects, VASP's r²SCAN levels on the same structures differed by 0.02 eV on average (0.8% of the first layer's HSE06 gap). In 73 cases drawn at random, a wider search from another seed found a passivated form over 0.1 eV lower in r²SCAN for 21, by up to 3.44 eV (74% of its binding energy). In 69 cases, VASP's r²SCAN binding energy on the same structures differed by 0.03 eV on average (0.5%).", "notes": ["Where a charge has rebonded, that goes into its binding and reaction energies too.", "At a level outside the gap of monolayer WS₂, one of the two charges would in time give its carrier to those bands. It stays at the defect here, since this thin cell's gap is wider or its own atoms hold it.", "Bare: In HSE06's charge +2 every held start rebonded, so that the defect left the site at which it was made, or spread into the glass. A level to a charge that stayed includes that rearrangement, which needn't be undone when the carrier returns.", "Bare: No vacancy was annealed. An ionic glass can close up around an ionised one, so charge +2 may reach lower forms, which would raise its levels. In two bulk cells of amorphous IGZO, anneals gained 0.5 to 0.9 eV, though much of that may have been the glass's own ageing.", "Bare: The defect may have further levels in its own layer's wider gap, since a charge whose orbital lies in the bands of monolayer WS₂ can't be kept on it here.", "Bare: A level within about 1 eV of an edge of amorphous HfO₂ may be that of a carrier which the glass traps by itself, beside the defect.", "With the passivant: In r²SCAN charge +2 lies 1.09 eV lower, by its relaxation alone, once the defect has moved to a site nearby, which isn't counted here.", "With the passivant: In r²SCAN charge 0 lies 0.33 eV lower, by its relaxation alone, once the defect has moved to a site nearby, which isn't counted here.", "With the passivant: In HSE06's charge +2 the stack's own anions have bonded to each other (O143–O174), which takes two holes. A level that makes such a bond may be the stack's own, and the search reaches it beside only some defects.", "With the passivant: The defect may have further levels in its own layer's wider gap, since a charge whose orbital lies in the bands of monolayer WS₂ can't be kept on it here."], "conventions": "Edges, levels and orbitals count from each functional's own valence edge of monolayer WS₂, where that layer comes nearest to the bare defect. A built-in field makes that edge vary with depth, which moves any energy that changes the charge. A binding energy is what it takes to remove the passivant, and a reaction energy is negative where passivation gives energy off. A solid element has its r²SCAN structure, a dense k-mesh, and no spin unless it's Cr, Mn, Fe, Co or Ni. A hybrid's energy for a metal is a doubtful zero, as the program often warned there of an unstable state, and its search lowered Co and Ni by 0.1 to 0.3 eV an atom. An energy at an edge or at mid-gap has the Fermi level there in monolayer WS₂, and each defect in its lowest held charge. Atoms keep their numbers in the clean stack, added ones follow those, and z runs across the layers. Each near atom is at its periodic image nearest the defect, so a bond may cross the cell's edge. An IAO charge is an atom's charge in our DFT code's intrinsic atomic orbitals.", "band_edges_eV": {"HSE06": {"monolayer WS₂": {"valence": 0.0, "conduction": 2.07}, "amorphous HfO₂": {"valence": -1.27, "conduction": 4.29}}, "HISS": {"monolayer WS₂": {"valence": 0.0, "conduction": 2.15}, "amorphous HfO₂": {"valence": -1.72, "conduction": 4.64}}, "TASK": {"monolayer WS₂": {"valence": 0.0, "conduction": 1.78}, "amorphous HfO₂": {"valence": -0.73, "conduction": 4.59}}, "r²SCAN": {"monolayer WS₂": {"valence": 0.0, "conduction": 1.71}, "amorphous HfO₂": {"valence": -0.79, "conduction": 3.63}}}, "reaction_energy_at_mid-gap_eV": {"exchanging atoms with double hcp La and hcp Hf": {"HSE06": 1.41, "HISS": 2.35, "r²SCAN": 1.5}}, "effect on the gap of monolayer WS₂": {"bare, it has the charge +2 across the gap, as a fixed charge or an ionised donor; with the passivant, it has a deep level in the gap": ["HSE06", "HISS"], "bare, it has the charge +2 across the gap, as a fixed charge or an ionised donor; with the passivant, it is neutral across the gap": ["TASK", "r²SCAN"]}, "lowest_held_charges_as_the_Fermi_level_rises_through_that_gap": {"bare": {"HSE06": ["+2"], "HISS": ["+2"], "TASK": ["+2"], "r²SCAN": ["+2"]}, "passivated": {"HSE06": ["+2", "0"], "HISS": ["+2", "0"], "TASK": ["0"], "r²SCAN": ["0"]}}, "charge_transition_levels_eV": {"bare": {"+2/+1": {"HSE06": 3.5, "HISS": 3.65, "TASK": 3.73, "r²SCAN": 3.07}}, "passivated": {"+2/+1, which are never the lowest together in HSE06": {"HSE06": 0.69, "HISS": 0.85, "TASK": 0.34, "r²SCAN": 0.2}, "+2/0": {"HSE06": 0.08, "HISS": 0.12, "TASK": -0.15, "r²SCAN": -0.26}, "+1/0, which are never the lowest together in HSE06": {"HSE06": -0.54, "HISS": -0.62, "TASK": -0.63, "r²SCAN": -0.72}}}, "agreement_of_the_functionals": {"all_give_the_reaction_with_the_elements_one_sign": true}, "bare_at_mid-gap_in_HSE06": [{"charge": "+2", "net_spin_moment_mu_B": 0, "atoms": [{"atom": "Hf69", "bonds_angstrom": {"O129": 1.958, "O190": 2.095, "O95": 2.113, "O124": 2.138, "O178": 2.188, "O166": 2.299}, "iao_charge": 1.61, "iao_charge_in_the_clean_stack": 1.56}, {"atom": "Hf75", "bonds_angstrom": {"O128": 1.949, "O166": 2.026, "O143": 2.035, "O95": 2.093, "O139": 2.105, "O132": 2.684}, "iao_charge": 1.52, "iao_charge_in_the_clean_stack": 1.46}, {"atom": "Hf52", "bonds_angstrom": {"O186": 2.05, "O174": 2.057, "O108": 2.078, "O168": 2.124, "O143": 2.132, "O159": 2.18}, "iao_charge": 1.58, "iao_charge_in_the_clean_stack": 1.61}, {"atom": "O95", "bonds_angstrom": {"Hf75": 2.093, "Hf69": 2.113, "Hf77": 2.179}, "bond_angles_degrees": [102.3, 107.5, 144.1], "iao_charge": -0.8, "iao_charge_in_the_clean_stack": -0.81}, {"atom": "Hf74", "bonds_angstrom": {"O99": 1.935, "O139": 1.971, "O144": 2.049, "O162": 2.067, "O98": 2.106}, "iao_charge": 1.55, "iao_charge_in_the_clean_stack": 1.53}, {"atom": "O143", "bonds_angstrom": {"Hf75": 2.035, "Hf67": 2.112, "Hf52": 2.132}, "bond_angles_degrees": [101.3, 121.1, 137.4], "iao_charge": -0.79, "iao_charge_in_the_clean_stack": -0.79}], "distances_across_the_defect_angstrom": {"Hf69–Hf75": 3.39}, "new_bonds_angstrom": {"Hf52–O143": 2.13, "Hf69–O95": 2.11, "Hf75–O132": 2.68}, "broken_bonds_angstrom": {"Hf52–O95": 3.86, "Hf74–O143": 3.5}, "largest_move_of_a_host_atom_angstrom": {"within 5 Å": 1.63, "beyond": 0.59}, "included_correction_for_periodic_images_eV": 0.22}], "passivated_in_HSE06": [{"charge": "+2", "net_spin_moment_mu_B": 0, "atoms": [{"atom": "La199", "bonds_angstrom": {"O129": 2.278, "O190": 2.355, "O178": 2.388, "O124": 2.456, "O166": 2.638, "O95": 2.641}, "iao_charge": 1.17}, {"atom": "La200", "bonds_angstrom": {"O128": 2.169, "O166": 2.339, "O139": 2.354, "O132": 2.394, "O99": 2.553, "O95": 2.686, "O143": 2.985}, "iao_charge": 0.99}, {"atom": "Hf52", "bonds_angstrom": {"O108": 2.066, "O159": 2.104, "O168": 2.122, "O95": 2.126, "O186": 2.225, "O143": 2.234}, "iao_charge": 1.67, "iao_charge_in_the_clean_stack": 1.61}, {"atom": "O174", "bonds_angstrom": {"O143": 1.433, "Hf67": 2.175, "Hf65": 2.28, "Hf92": 2.323}, "bond_angles_degrees": [69.5, 100.4, 101.8, 102.9, 129.1, 129.1], "iao_charge": -0.41, "iao_charge_in_the_clean_stack": -0.8}, {"atom": "Hf73", "bonds_angstrom": {"O178": 1.975, "O105": 2.03, "O124": 2.049, "O170": 2.055, "O157": 2.102, "O137": 2.57}, "iao_charge": 1.54, "iao_charge_in_the_clean_stack": 1.51}, {"atom": "O141", "bonds_angstrom": {"Hf58": 2.03, "Hf79": 2.073, "Hf63": 2.236}, "bond_angles_degrees": [102.7, 105.1, 149.1], "iao_charge": -0.78, "iao_charge_in_the_clean_stack": -0.82}, {"atom": "Hf74", "bonds_angstrom": {"O139": 1.987, "O99": 1.997, "O162": 2.039, "O144": 2.04, "O98": 2.06}, "iao_charge": 1.57, "iao_charge_in_the_clean_stack": 1.53}, {"atom": "O143", "bonds_angstrom": {"O174": 1.433, "Hf67": 2.145, "Hf52": 2.234, "La200": 2.985}, "bond_angles_degrees": [71.7, 91.7, 102.7, 107.7, 145.5, 146.4], "iao_charge": -0.4, "iao_charge_in_the_clean_stack": -0.79}], "new_bonds_angstrom": {"Hf52–O143": 2.23, "Hf73–O137": 2.57, "Hf89–O166": 2.25, "Hf93–O130": 2.37, "O95–La199": 2.64, "O95–La200": 2.69, "O99–La200": 2.55, "O124–La199": 2.46, "O128–La200": 2.17, "O129–La199": 2.28, "O132–La200": 2.39, "O139–La200": 2.35, "O143–O174": 1.43, "O143–La200": 2.99, "O166–La199": 2.64, "O166–La200": 2.34, "O178–La199": 2.39, "O190–La199": 2.36}, "broken_bonds_angstrom": {"Hf52–O174": 3.0, "Hf73–O141": 3.23, "Hf74–O143": 3.65}, "largest_move_of_a_host_atom_angstrom": {"within 5 Å": 1.51, "beyond": 0.68}, "included_correction_for_periodic_images_eV": 0.29}, {"charge": "+1", "net_spin_moment_mu_B": 1, "atoms": [{"atom": "La199", "bonds_angstrom": {"O129": 2.261, "O190": 2.363, "O178": 2.394, "O124": 2.465, "O95": 2.574, "O166": 2.637}, "iao_charge": 1.15}, {"atom": "La200", "bonds_angstrom": {"O128": 2.201, "O166": 2.344, "O139": 2.371, "O132": 2.418, "O143": 2.545, "O99": 2.559, "O95": 2.725}, "iao_charge": 0.99}, {"atom": "O143", "bonds_angstrom": {"Hf67": 2.059, "Hf52": 2.09, "La200": 2.545}, "bond_angles_degrees": [105.8, 114.0, 136.3], "iao_charge": -0.57, "iao_charge_in_the_clean_stack": -0.79}, {"atom": "O174", "bonds_angstrom": {"Hf67": 2.119, "Hf65": 2.153, "Hf92": 2.186}, "bond_angles_degrees": [104.3, 106.2, 106.3], "iao_charge": -0.61, "iao_charge_in_the_clean_stack": -0.8}, {"atom": "Hf52", "bonds_angstrom": {"O108": 2.059, "O143": 2.09, "O95": 2.117, "O168": 2.131, "O159": 2.188, "O186": 2.244}, "iao_charge": 1.66, "iao_charge_in_the_clean_stack": 1.61}, {"atom": "Hf73", "bonds_angstrom": {"O178": 1.976, "O105": 2.026, "O124": 2.051, "O170": 2.053, "O157": 2.093, "O137": 2.587}, "iao_charge": 1.53, "iao_charge_in_the_clean_stack": 1.51}, {"atom": "O141", "bonds_angstrom": {"Hf58": 2.043, "Hf79": 2.082, "Hf63": 2.217}, "bond_angles_degrees": [102.9, 104.9, 149.1], "iao_charge": -0.79, "iao_charge_in_the_clean_stack": -0.82}, {"atom": "Hf74", "bonds_angstrom": {"O139": 1.997, "O99": 1.998, "O144": 2.029, "O162": 2.038, "O98": 2.058}, "iao_charge": 1.57, "iao_charge_in_the_clean_stack": 1.53}], "new_bonds_angstrom": {"Hf52–O143": 2.09, "Hf73–O137": 2.59, "Hf89–O166": 2.24, "Hf93–O130": 2.35, "O95–La199": 2.57, "O95–La200": 2.73, "O99–La200": 2.56, "O124–La199": 2.47, "O128–La200": 2.2, "O129–La199": 2.26, "O132–La200": 2.42, "O139–La200": 2.37, "O143–La200": 2.55, "O166–La199": 2.64, "O166–La200": 2.34, "O178–La199": 2.39, "O190–La199": 2.36}, "broken_bonds_angstrom": {"Hf52–O174": 2.91, "Hf73–O141": 3.24, "Hf74–O143": 3.54}, "largest_move_of_a_host_atom_angstrom": {"within 5 Å": 1.17, "beyond": 0.67}, "hirshfeld_spins": {"O143": 0.46, "O174": 0.42}, "hyperfine_couplings_MHz": [{"atom": "O174", "isotope": "O-17", "isotropic": -114.4, "principal_values": [-268.1, -38.3, -37.0]}, {"atom": "O143", "isotope": "O-17", "isotropic": -74.9, "principal_values": [-237.1, 5.8, 6.7]}, {"atom": "La200", "isotope": "La-139", "isotropic": 24.7, "principal_values": [10.3, 11.0, 52.7]}, {"atom": "O171", "isotope": "O-17", "isotropic": -13.2, "principal_values": [-29.3, -5.2, -5.1]}], "included_correction_for_periodic_images_eV": 0.11}, {"charge": "0", "net_spin_moment_mu_B": 0, "atoms": [{"atom": "La199", "bonds_angstrom": {"O129": 2.223, "O124": 2.401, "O190": 2.411, "O178": 2.438, "O95": 2.557, "O166": 2.591}, "iao_charge": 1.11}, {"atom": "La200", "bonds_angstrom": {"O143": 2.297, "O166": 2.36, "O139": 2.417, "O99": 2.445, "O128": 2.447, "O132": 2.505, "O95": 2.967, "O127": 3.111}, "iao_charge": 1.07}, {"atom": "Hf50", "bonds_angstrom": {"O118": 2.031, "O106": 2.045, "O179": 2.049, "O152": 2.068, "O107": 2.098, "O134": 2.204}, "iao_charge": 1.49, "iao_charge_in_the_clean_stack": 1.5}, {"atom": "O151", "bonds_angstrom": {"Hf85": 1.987, "Hf71": 2.08, "Hf65": 2.219}, "bond_angles_degrees": [97.3, 119.8, 142.8], "iao_charge": -0.74, "iao_charge_in_the_clean_stack": -0.74}, {"atom": "Hf59", "bonds_angstrom": {"O167": 2.104, "O128": 2.111, "O99": 2.112, "O113": 2.112, "O120": 2.149, "O132": 2.204, "O180": 2.3}, "iao_charge": 1.55, "iao_charge_in_the_clean_stack": 1.55}, {"atom": "O155", "bonds_angstrom": {"H191": 0.963, "Hf53": 2.101, "Hf70": 2.306}, "bond_angles_degrees": [104.2, 111.2, 124.3], "iao_charge": -0.81, "iao_charge_in_the_clean_stack": -0.85}, {"atom": "Hf73", "bonds_angstrom": {"O178": 1.976, "O105": 1.995, "O124": 2.046, "O170": 2.058, "O157": 2.104, "O137": 2.676}, "iao_charge": 1.53, "iao_charge_in_the_clean_stack": 1.51}, {"atom": "O141", "bonds_angstrom": {"Hf58": 2.087, "Hf79": 2.112, "Hf63": 2.114}, "bond_angles_degrees": [103.9, 105.4, 147.5], "iao_charge": -0.79, "iao_charge_in_the_clean_stack": -0.82}], "new_bonds_angstrom": {"Hf52–O143": 1.97, "Hf58–O159": 2.38, "Hf59–O128": 2.11, "Hf73–O137": 2.68, "Hf89–O166": 2.14, "Hf93–O130": 2.31, "O95–La199": 2.56, "O95–La200": 2.97, "O99–La200": 2.44, "O124–La199": 2.4, "O127–La200": 3.11, "O128–La200": 2.45, "O129–La199": 2.22, "O132–La200": 2.5, "O139–La200": 2.42, "O143–La200": 2.3, "O166–La199": 2.59, "O166–La200": 2.36, "O178–La199": 2.44, "O190–La199": 2.41}, "broken_bonds_angstrom": {"Hf50–O151": 3.04, "Hf59–O155": 3.57, "Hf73–O141": 3.2, "Hf74–O143": 3.21, "Hf79–O169": 2.87, "Hf89–O98": 3.3}, "largest_move_of_a_host_atom_angstrom": {"within 5 Å": 2.03, "beyond": 0.75}, "included_correction_for_periodic_images_eV": -0.06, "near_atoms_angstrom": {"La199": [1.19, -1.23, 0.18], "O95": [1.03, 1.05, 1.32], "O166": [-1.15, -1.06, 1.29], "La200": [-1.84, 1.08, 0.57], "O139": [-0.49, 2.89, -0.29], "O129": [1.24, -1.83, 2.32], "Hf77": [1.53, 2.83, 0.3], "O190": [-0.12, -3.24, -0.06], "O127": [-2.87, -1.55, -0.76], "O143": [-1.0, 2.06, 2.46], "S2": [-0.64, -0.4, -3.31], "O124": [3.53, -0.8, -0.14], "O183": [3.25, 2.02, -0.25], "O178": [2.56, -3.23, -0.06], "S10": [0.97, 2.35, -3.33], "S7": [2.54, -0.39, -3.37], "O132": [-3.27, 1.24, 2.62], "O128": [-4.25, 1.07, 0.15], "O99": [-3.15, 3.14, 0.53], "Hf53": [4.6, 0.79, 0.54], "Hf70": [-4.62, -0.73, -0.42], "Hf74": [-1.69, 4.39, 0.36], "Hf73": [4.33, -2.56, 0.51], "Hf63": [1.55, -4.8, 0.71], "O105": [3.89, -2.5, 2.46], "Hf59": [-4.82, 2.46, 1.63], "O157": [5.68, -1.17, 1.34], "O155": [6.16, 0.51, -0.84], "O120": [5.72, 2.47, 1.41], "O137": [-5.92, -2.35, -0.59], "O113": [-4.22, 3.41, 3.41], "H191": [-6.19, 1.36, -1.15], "Hf58": [2.91, 4.74, 3.39], "O141": [3.39, -5.45, 1.52], "O180": [-5.82, 0.9, 2.99], "O170": [5.65, -4.13, 0.68], "O167": [-5.3, 4.49, 1.37], "O118": [3.54, -4.43, 4.43], "Hf79": [5.36, 4.84, 1.17], "O107": [2.01, 4.63, 5.33], "Hf65": [0.02, 4.16, 6.06], "Hf71": [2.84, 2.61, 6.37], "O106": [1.81, -3.81, 6.88], "O151": [1.58, 3.74, 7.58], "O179": [4.27, 4.09, 6.34], "Hf50": [3.32, -5.07, 6.34], "O134": [5.46, -4.57, 6.49], "O152": [3.47, -5.09, 8.4], "Hf85": [2.04, 4.02, 9.5]}}], "higher_forms_with_the_passivant": {"charge 0": {"r²SCAN": [{"eV_higher": 0.19, "net_spin_moment_mu_B": 0, "new_bonds_angstrom": {"Hf58–O159": 2.46, "Hf73–O137": 2.52, "Hf89–O166": 2.19, "Hf93–O130": 2.37, "O95–La199": 2.53, "O95–La200": 2.7, "O99–La200": 2.58, "O124–La199": 2.45, "O128–La200": 2.24, "O129–La199": 2.25, "O132–La200": 2.54, "O139–La200": 2.41, "O143–La200": 2.33, "O166–La199": 2.67, "O166–La200": 2.37, "O178–La199": 2.44, "O190–La199": 2.4}, "broken_bonds_angstrom": {"Hf50–O151": 3.06, "Hf73–O141": 3.3, "Hf74–O143": 3.57}}]}}, "charges_tried_and_not_held_with_the_passivant": {"r²SCAN": {"+4": "a hole lay in the stack's own filled states, wholly or in part"}}, "run_times": ["r²SCAN relaxation in our DFT code, 5 runs (197 to 198 atoms): 143 to 904 s each on 16 vCPUs (AMD EPYC, AMD EPYC 9755, Intel Xeon).", "search of the defect's forms with the learned potential PET-MAD, 4 runs (197 atoms): 228 to 379 s each on 16 vCPUs (AMD EPYC).", "r²SCAN single point with a search for lower states in our DFT code, 4 runs (197 to 198 atoms): 217 to 1,853 s each on 16 vCPUs (AMD EPYC, Intel Xeon, Intel Xeon 6975P-C, Intel Xeon Platinum 8375C).", "r²SCAN rough single points on the proposed forms in our DFT code, 5 runs (197 atoms): 129 to 225 s each on 16 vCPUs (AMD EPYC 9755, Intel Xeon).", "relaxations with a learned potential, and not DFT, 10 runs (197 atoms): 8 to 25 s each on one shared H100.", "HSE06 relaxation in our DFT code, 3 runs (197 to 198 atoms): 1,190 to 1,608 s each on 16 vCPUs (AMD EPYC, Intel Xeon).", "HSE06 single point with a search for lower states in our DFT code (198 atoms): 57 s on one H200.", "HSE06 relaxation in our DFT code (197 atoms): 1,583 s on 32 vCPUs (AMD EPYC 9755).", "HSE06 single point with a search for lower states in our DFT code, 3 runs (197 atoms): 1,421 to 9,719 s each on 32 vCPUs (AMD EPYC, Intel Xeon).", "HISS single point with a search for lower states in our DFT code, 6 runs (197 to 198 atoms): 67 to 91 s each on one H100.", "TASK single point with a search for lower states in our DFT code, 3 runs (197 to 198 atoms): 577 to 613 s each on 16 vCPUs (AMD EPYC, Intel Xeon).", "r²SCAN relaxation in our DFT code, 21 runs (197 to 198 atoms): 16 to 39 s each on one H100.", "r²SCAN single point with a search for lower states in our DFT code, 5 runs (197 atoms): 17 to 18 s each on one H100.", "HSE06 relaxation in our DFT code, 5 runs (197 atoms): 27 to 49 s each on one H100.", "HSE06 single point with a search for lower states in our DFT code, 3 runs (197 atoms): 50 to 56 s each on one H100.", "TASK single point with a search for lower states in our DFT code, 3 runs (197 atoms): 16 to 26 s each on one H100."]}